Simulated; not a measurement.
{"formula": "C4H4O4Pb", "space_group": "P2_1/c", "property": "Bader charges", "method": {"name": "r²SCAN+rVV10, with Bader's analysis of the density", "program": "our DFT code", "known_error": "In our tests on over 100 crystals, our DFT code's and VASP's mean charges of an element differed by 0.01 e in the median, and by about 0.3 e at most, in perchlorates, where our DFT code's match a calculation with all the electrons."}, "notes": ["Sites are numbered by element in the order of the structure's list, and are given only where an element's atoms differ by 0.05 e or more.", "A Bader charge is not an oxidation state: in a salt it's usually smaller, and in an alloy it also counts how the atoms share the space.", "Our own script averages the atoms' charges, and gives any maximum of the density on a bond between two like atoms of a non-metal or metalloid to those atoms.", "The values leave out spin–orbit coupling.", "The remaining notes are on the crystal's structure and ground state.", "The gap in r²SCAN+rVV10 is typically 20 to 30% too narrow, by our tests.", "With spin–orbit coupling a gap in r²SCAN+rVV10 is usually too narrow, so it needn't be nearer the real one than the gap without."], "values": {"mean_charges_e": {"Pb": 1.52, "H": 0.07, "C": 0.83, "O": -1.28}, "charges_of_unlike_sites_e": {"C1": 1.66, "C2": 1.66, "C3": 0.0, "C4": -0.01}, "mean_basin_volumes_Å3": {"Pb": 20.9, "H": 6.3, "C": 6.7, "O": 15.0}}, "structure": {"cell": {"a": 9.519, "b": 6.605, "c": 8.915, "beta": 105.86}, "sites": [["Pb", "4e", 0.0673, 0.2402, 0.3614], ["H", "4e", 0.3146, 0.6524, 0.1424], ["H", "4e", 0.3912, 0.0708, 0.0367], ["H", "4e", 0.4108, 0.6954, 0.0031], ["H", "4e", 0.4912, 0.5527, 0.7083], ["C", "4e", 0.1875, 0.73, 0.4266], ["C", "4e", 0.28, 0.0566, 0.2116], ["C", "4e", 0.3284, 0.7407, 0.5543], ["C", "4e", 0.3826, 0.5364, 0.6279], ["O", "4e", 0.0871, 0.641, 0.9245], ["O", "4e", 0.1426, 0.0462, 0.1428], ["O", "4e", 0.1722, 0.5988, 0.3199], ["O", "4e", 0.3277, 0.1426, 0.3402]], "relaxed_in": "r²SCAN+rVV10", "starting_structure": "a measured one from the Crystallography Open Database"}, "ground_state": {"method": "r²SCAN+rVV10", "program": "our DFT code", "energy_above_hull_meV_per_atom": 100, "magnetic_order": "none"}, "notes_on_the_results": {"notes": ["The remaining notes are on the crystal's structure and ground state.", "Its volume ends 5% smaller than in the measured structure from which it began. The calculation leaves out thermal and zero-point expansion."]}, "run_times": {"this_property": ["Our DFT code, r²SCAN+rVV10 single point with Bader charges (52 atoms, 72 k-points): 32 s on 16 vCPUs (AMD EPYC)."]}}